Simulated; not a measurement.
{"series": "α-In₂Se₃ (fourfold side down) on α-In₂Se₃ (fourfold side up), antiparallel", "what_changes": "the vertical pressure", "about": "These values are gathered from the members' own records, and the series may have further members that aren't given here. A pair of members is compared in the methods that have both. The methods disagree on it if two put it in opposite orders, each by more than any stated margin, and it's otherwise too close to tell if one is within that margin. Signs are counted likewise. A percentage is null where the mean size is within the margin. Agreement between methods doesn't show that they're right.", "quantities": [{"quantity": "the size of the change in the potential's step between the two hollow stackings, in mV", "methods_and_checks": ["Plane-wave PAW DFT in VASP, for free-standing layers with static nuclei, each in its method's own structure. Any values in HSE06 or the RPA are instead single points on the r²SCAN+rVV10 structures. Each layer's type of structure is assumed, and it may never have been made in that form. r²SCAN+rVV10's steps are 10% off measured ones in bilayers and 20% in thicker stacks, for BN and dichalcogenides. It puts MoS₂'s above those of WS₂, MoSe₂ and WSe₂, where the one study of all four puts it lowest. Barriers, binding energies and gaps weren't checked against measurements, and the one wall's width that was is 51% too large. "], "members": [{"member": "0 GPa", "note": "Its own record lists a doubt.", "r²SCAN+rVV10": 1.4, "LDA": 27.4, "HSE06-D3(BJ)": 2.6}, {"member": "0.5 GPa", "note": "Its own record lists a doubt.", "r²SCAN+rVV10": 2.4, "LDA": 31.6, "HSE06-D3(BJ)": 1.2}, {"member": "1 GPa", "note": "Its own record lists a doubt.", "r²SCAN+rVV10": 5.3, "LDA": 36.0, "HSE06-D3(BJ)": 0.1}, {"member": "2 GPa", "note": "Its own record lists a doubt.", "r²SCAN+rVV10": 8.4, "LDA": 41.1, "HSE06-D3(BJ)": 0.9}, {"member": "4 GPa", "note": "Its own record lists a doubt.", "r²SCAN+rVV10": 10.7, "LDA": 45.7, "HSE06-D3(BJ)": 0.3}, {"member": "8 GPa", "note": "Its HSE06 values are at 380 eV and 9×9 k-points, which is finer than in most cases. Its own record lists a doubt.", "LDA": 43.7}]}, {"quantity": "the barrier to sliding out of the lower hollow, in meV per cell"}, {"quantity": "the spacing in the lower hollow, in Å", "methods_and_checks": ["Plane-wave PAW DFT in VASP, for free-standing layers with static nuclei, each in its method's own structure. Any values in HSE06 or the RPA are instead single points on the r²SCAN+rVV10 structures. Each layer's type of structure is assumed, and it may never have been made in that form. r²SCAN+rVV10's steps are 10% off measured ones in bilayers and 20% in thicker stacks, for BN and dichalcogenides. It puts MoS₂'s above those of WS₂, MoSe₂ and WSe₂, where the one study of all four puts it lowest. Barriers, binding energies and gaps weren't checked against measurements, and the one wall's width that was is 51% too large. "], "members": [{"member": "0 GPa", "note": "Its own record lists a doubt.", "r²SCAN+rVV10": 3.13, "LDA": 2.892}, {"member": "0.5 GPa", "note": "Its own record lists a doubt.", "r²SCAN+rVV10": 3.035, "LDA": 2.811}, {"member": "1 GPa", "note": "Its own record lists a doubt.", "r²SCAN+rVV10": 2.953, "LDA": 2.735}, {"member": "2 GPa", "note": "Its own record lists a doubt.", "r²SCAN+rVV10": 2.832, "LDA": 2.637}, {"member": "4 GPa", "note": "Its own record lists a doubt.", "r²SCAN+rVV10": 2.665, "LDA": 2.491}, {"member": "8 GPa", "note": "Its HSE06 values are at 380 eV and 9×9 k-points, which is finer than in most cases. Its own record lists a doubt.", "LDA": 2.304}]}, {"quantity": "the gap in the hollow that is lower in r²SCAN+rVV10, in eV", "methods_and_checks": ["Plane-wave PAW DFT in VASP, for free-standing layers with static nuclei, each in its method's own structure. Any values in HSE06 or the RPA are instead single points on the r²SCAN+rVV10 structures. Each layer's type of structure is assumed, and it may never have been made in that form. r²SCAN+rVV10's steps are 10% off measured ones in bilayers and 20% in thicker stacks, for BN and dichalcogenides. It puts MoS₂'s above those of WS₂, MoSe₂ and WSe₂, where the one study of all four puts it lowest. Barriers, binding energies and gaps weren't checked against measurements, and the one wall's width that was is 51% too large. "], "members": [{"member": "0 GPa", "note": "Its own record lists a doubt.", "r²SCAN+rVV10": 0.929, "LDA": 0.473, "HSE06": 1.283}, {"member": "0.5 GPa", "note": "Its own record lists a doubt.", "r²SCAN+rVV10": 0.931, "LDA": 0.478, "HSE06": 1.283}, {"member": "1 GPa", "note": "Its own record lists a doubt.", "r²SCAN+rVV10": 0.933, "LDA": 0.482, "HSE06": 1.283}, {"member": "2 GPa", "note": "Its own record lists a doubt.", "r²SCAN+rVV10": 0.94, "LDA": 0.495, "HSE06": 1.288}, {"member": "4 GPa", "note": "Its own record lists a doubt.", "r²SCAN+rVV10": 0.958, "LDA": 0.521, "HSE06": 1.302}, {"member": "8 GPa", "note": "Its HSE06 values are at 380 eV and 9×9 k-points, which is finer than in most cases. Its own record lists a doubt.", "LDA": 0.57}]}, {"quantity": "a lone shear wall's width in the continuum model, in nm", "methods_and_checks": ["Plane-wave PAW DFT in VASP, for free-standing layers with static nuclei, each in its method's own structure. Any values in HSE06 or the RPA are instead single points on the r²SCAN+rVV10 structures. Each layer's type of structure is assumed, and it may never have been made in that form. r²SCAN+rVV10's steps are 10% off measured ones in bilayers and 20% in thicker stacks, for BN and dichalcogenides. It puts MoS₂'s above those of WS₂, MoSe₂ and WSe₂, where the one study of all four puts it lowest. Barriers, binding energies and gaps weren't checked against measurements, and the one wall's width that was is 51% too large. "], "members": [{"member": "0 GPa", "note": "Its own record lists a doubt.", "r²SCAN+rVV10": 3.68, "LDA": 3.3}, {"member": "0.5 GPa", "note": "Its own record lists a doubt.", "r²SCAN+rVV10": 3.23, "LDA": 2.89}, {"member": "1 GPa", "note": "Its own record lists a doubt.", "r²SCAN+rVV10": 2.92, "LDA": 2.62}]}]}